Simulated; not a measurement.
{"material": "amorphous SiO₂/largely crystalline HfO₂ with an oxide layer of 75% Pa and 25% In", "family": "dipole layers between amorphous silica and largely crystalline hafnia", "design": {"dopant": "In", "codopant": "Pa", "share": 75}, "added_cations_1e14_per_cm2": {"In": 1.81, "Pa": 5.44}, "method": "Learned potentials made this structure. NEP89 quenched the two films, and PET-MAD relaxed them, and then, with every mass set to 25 u, melted the middle of the stack at 5000 K, held it at 3200 K for 4.5 ps, cooled it to 1400 K in 9 ps and then to 100 K, and relaxed it. r²SCAN at 500 eV (PAW, Γ point, dipole correction) then relaxed it for up to 12 steps, towards 0.12 eV/Å. Atoms tagged 0 stayed where the potentials put them, and those tagged 2 moved as one body. The undoped stacks' and crystalline oxides' values were calculated beforehand in the DFT code, with the same PAW files. A threshold shift is the vacuum step of a blank, which is the same stack with a layer of HfO₂, less this stack's.", "check_against_measurements": "This method missed its check: for six elements, differences between mean shifts were 0.32 V off, where 0.25 was allowed and predicting no change gives 0.44. That supports a large change's direction, and not its size. The other quantities are unchecked. No measured shift was compared for In. No measured shift was compared for Pa.", "limits": "There is no silicon channel, gate metal or fixed charge, and the layer was put at the interface by hand. The potentials have no explicit long-range electrostatics. PET-MAD's energies favour large dipoles more than r²SCAN's do, so it probably exaggerates differences between layers. The slab's free faces can set its gap. The melt's height is fixed by an assumed volume for each oxide, which the added thickness mostly repeats.", "note": "This is one small glass. Its step scatters from glass to glass by 0.6 to 1.2 V, depending on the layer, so only the mean of many is a prediction. A state's shares are as the DFT code divides it among the atoms, and another division would give other shares.", "zero_of_the_shifts": "The blank only adds HfO₂ to HfO₂, which should shift nothing, yet its vacuum step lies 0.26 ± 0.05 V from that of the stack with no layer, for an unknown cause. So the zero of these shifts is unsure by about that much, and those from the blank were mostly more negative than the measured ones. This layer's mean shift is negative from the blank and positive from the stack with no layer, so the calculation doesn't show which way it moves a threshold.", "threshold_shift_of_all_cells_V": {"mean": -0.176, "standard_error": 0.06, "cells": 127, "mean_from_the_stack_with_no_layer": 0.085}, "r2SCAN": {"vacuum_step_hafnia_less_silica_eV": -1.16, "slab_gap_eV": 3.003, "highest_filled_state_shares": {"Si": 0.03, "O": 0.94, "Hf": 0.0, "Pa": 0.01, "In": 0.01}, "lowest_empty_state_shares": {"Si": 0.0, "O": 0.09, "Hf": 0.0, "Pa": 0.9, "In": 0.0}, "threshold_shift_V": -0.706, "largest_force_left_eV_per_angstrom": 0.434, "dopants": {"In": {"effective_coordination_number": 4.65, "oxygen_bond_angstrom": 2.118, "share_of_its_oxygens_on_Si": 0.4, "share_of_its_oxygens_on_Hf": 0.4}, "Pa": {"effective_coordination_number": 4.58, "oxygen_bond_angstrom": 2.148, "share_of_its_oxygens_on_Si": 0.36, "share_of_its_oxygens_on_Hf": 0.61}}, "Si_O_Si_bridges": 39, "oxygens_on_one_Si": 18, "O_O_bonds": 0}, "structure_from_the_learned_potentials": {"cell_angstrom": [10.5, 10.5, 30.0], "elements": "Si O O O O Si O Si O O O O O O O O Si O O O O Si Si O Si Si Si Si O O O O O O O O O Si O O O Si Si O O O Si O Si Si Si Si O O Si O O O O O O O Si Si O O Si Si O Si O O O O O O O Hf O O O O O O Hf Hf Hf Hf Hf Hf Hf O O Hf Hf Hf Hf Hf Hf Hf Hf Hf Hf O O O O O Hf O O O Hf O O Hf O O O O O O O O O O O O O Hf O O Hf O O O O O Hf O O O O O Pa O O Pa O O O O In O O Pa In O O O O O O Pa O Pa Pa O O O", "tags": "00000110011001011111111110001000100000011011111001110100100101001111111022111212111212111222212111111221221221112122111222122212221122221112211211111111111111111111111111", "positions_angstrom": [[9.438, 1.567, 7.537], [3.667, 6.087, 7.697], [10.252, 8.343, 5.917], [7.912, 2.169, 7.69], [0.241, 3.894, 8.818], [10.356, 8.347, 12.345], [6.083, 8.785, 13.638], [0.986, 3.529, 7.445], [6.335, 0.138, 7.452], [7.316, 4.833, 10.394], [6.347, 1.009, 15.208], [3.45, 8.221, 9.22], [4.907, 9.695, 5.56], [10.482, 0.732, 11.394], [9.073, 8.654, 8.416], [9.599, 1.817, 14.064], [9.076, 8.217, 14.79], [5.591, 10.26, 11.37], [1.444, 6.07, 10.088], [2.506, 1.13, 11.979], [1.282, 9.196, 12.225], [6.499, 6.233, 10.656], [4.989, 9.477, 12.699], [9.917, 4.832, 11.192], [0.104, 5.258, 9.751], [6.342, 1.71, 7.807], [2.511, 9.424, 8.63], [1.383, 8.343, 6.12], [3.204, 4.489, 15.879], [2.467, 2.821, 7.567], [5.47, 8.047, 7.5], [5.261, 2.635, 6.991], [8.19, 4.074, 12.854], [9.355, 0.16, 6.757], [1.267, 4.969, 6.771], [10.402, 2.577, 6.681], [9.43, 6.233, 9.157], [3.481, 10.419, 5.972], [10.253, 1.352, 8.931], [1.894, 10.208, 9.86], [5.231, 6.357, 9.651], [2.72, 5.62, 6.45], [3.192, 1.3, 13.46], [8.772, 2.667, 10.627], [6.031, 1.689, 9.465], [6.027, 6.226, 12.146], [0.376, 1.653, 15.061], [7.583, 8.795, 6.171], [6.082, 9.27, 6.636], [6.586, 0.922, 10.835], [1.461, 0.096, 11.361], [8.924, 7.671, 9.66], [2.229, 6.995, 5.686], [8.056, 0.298, 10.367], [9.071, 9.065, 6.828], [2.196, 9.582, 5.401], [1.903, 1.348, 14.505], [1.453, 8.596, 7.726], [3.56, 4.339, 5.784], [7.434, 7.501, 10.229], [3.37, 10.364, 7.612], [9.841, 8.29, 10.831], [4.518, 7.212, 8.509], [3.714, 2.834, 6.47], [4.069, 10.452, 13.644], [8.134, 9.129, 15.748], [9.008, 7.36, 19.831], [8.461, 4.094, 11.242], [8.313, 1.531, 16.762], [9.395, 1.228, 10.33], [1.3, 4.258, 13.448], [3.457, 1.497, 5.541], [0.33, 9.883, 22.572], [3.834, 2.109, 22.78], [9.154, 0.784, 21.027], [9.089, 3.78, 20.933], [7.138, 10.348, 18.466], [7.333, 0.637, 24.161], [5.23, 0.757, 20.314], [7.329, 9.882, 22.574], [0.372, 3.073, 15.87], [2.247, 5.777, 20.366], [2.031, 3.342, 20.915], [5.581, 7.044, 24.592], [6.077, 7.35, 19.24], [3.832, 0.635, 24.159], [4.977, 4.857, 16.86], [7.217, 4.43, 20.291], [1.765, 7.24, 15.737], [2.081, 8.474, 23.057], [9.082, 3.227, 23.076], [9.08, 4.601, 24.546], [2.082, 1.787, 24.596], [3.795, 4.385, 20.375], [5.581, 8.474, 23.056], [1.964, 7.408, 19.239], [1.698, 4.178, 17.141], [8.682, 3.426, 17.533], [6.213, 1.272, 17.229], [0.422, 4.544, 20.43], [3.875, 9.756, 20.454], [7.33, 5.893, 24.171], [3.83, 5.894, 24.17], [8.236, 7.971, 18.53], [9.08, 7.042, 24.592], [5.58, 9.848, 24.523], [5.669, 8.654, 20.851], [2.079, 4.601, 24.545], [5.582, 3.225, 23.077], [0.36, 6.906, 12.883], [4.144, 2.566, 13.645], [2.268, 0.328, 19.698], [0.331, 5.893, 24.169], [5.379, 5.708, 20.089], [3.829, 4.633, 22.591], [0.332, 0.637, 24.16], [7.474, 2.456, 19.128], [3.625, 4.233, 18.398], [4.419, 0.473, 17.432], [0.33, 4.635, 22.59], [5.581, 4.602, 24.545], [7.332, 4.635, 22.59], [10.368, 6.46, 19.75], [0.331, 2.112, 22.781], [9.084, 9.846, 24.524], [2.08, 7.043, 24.59], [3.971, 8.387, 12.026], [3.831, 7.357, 22.775], [0.33, 7.356, 22.773], [9.081, 8.472, 23.057], [5.578, 3.343, 20.966], [0.601, 8.862, 18.685], [2.083, 3.226, 23.076], [9.082, 1.786, 24.598], [7.331, 7.356, 22.774], [7.333, 2.111, 22.782], [2.806, 6.738, 14.11], [2.086, 6.336, 17.555], [0.392, 10.112, 20.389], [5.584, 1.786, 24.599], [2.082, 9.848, 24.525], [1.998, 8.682, 20.979], [9.324, 8.623, 20.841], [3.826, 9.882, 22.572], [7.246, 0.739, 20.54], [8.388, 3.963, 15.531], [0.546, 5.54, 15.839], [2.321, 0.27, 17.362], [0.027, 3.953, 18.477], [6.076, 3.201, 16.862], [9.312, 9.002, 13.375], [7.757, 6.482, 20.399], [3.571, 4.525, 13.839], [0.265, 0.403, 16.111], [2.139, 2.22, 17.546], [9.138, 9.951, 17.403], [6.374, 6.825, 14.03], [3.833, 8.25, 19.103], [8.446, 6.738, 14.497], [2.544, 8.924, 16.502], [10.478, 8.147, 15.606], [5.532, 6.652, 17.472], [5.455, 5.202, 14.855], [2.583, 6.843, 11.83], [6.824, 1.806, 12.221], [10.065, 4.804, 14.13], [7.392, 2.367, 14.212], [7.66, 4.86, 18.371], [10.086, 0.625, 18.77], [3.486, 5.109, 11.854]]}, "structure_after_r2SCAN": {"cell_angstrom": [10.5, 10.5, 30.0], "elements": "Si O O O O Si O Si O O O O O O O O Si O O O O Si Si O Si Si Si Si O O O O O O O O O Si O O O Si Si O O O Si O Si Si Si Si O O Si O O O O O O O Si Si O O Si Si O Si O O O O O O O Hf O O O O O O Hf Hf Hf Hf Hf Hf Hf O O Hf Hf Hf Hf Hf Hf Hf Hf Hf Hf O O O O O Hf O O O Hf O O Hf O O O O O O O O O O O O O Hf O O Hf O O O O O Hf O O O O O Pa O O Pa O O O O In O O Pa In O O O O O O Pa O Pa Pa O O O", "tags": "00000110011001011111111110001000100000011011111001110100100101001111111022111212111212111222212111111221221221112122111222122212221122221112211211111111111111111111111111", "positions_angstrom": [[9.438, 1.567, 7.537], [3.667, 6.087, 7.697], [10.252, 8.343, 5.917], [7.912, 2.169, 7.69], [0.241, 3.894, 8.818], [10.613, 8.344, 12.22], [6.06, 8.721, 13.679], [0.986, 3.529, 7.445], [6.335, 0.138, 7.452], [7.268, 4.916, 10.452], [6.15, 1.288, 15.274], [3.45, 8.221, 9.22], [4.907, 9.695, 5.56], [10.602, 0.91, 11.396], [9.073, 8.654, 8.416], [9.746, 2.133, 13.85], [9.232, 8.165, 14.57], [5.742, 10.3, 11.429], [1.489, 6.064, 10.033], [2.711, 1.185, 11.767], [1.437, 9.313, 12.136], [6.495, 6.327, 10.768], [5.075, 9.49, 12.693], [9.934, 4.878, 11.207], [0.135, 5.275, 9.734], [6.342, 1.71, 7.807], [2.511, 9.424, 8.63], [1.383, 8.343, 6.12], [3.54, 4.721, 15.579], [2.467, 2.821, 7.567], [5.47, 8.047, 7.5], [5.261, 2.635, 6.991], [8.189, 4.17, 12.822], [9.355, 0.16, 6.757], [1.267, 4.969, 6.771], [10.402, 2.577, 6.681], [9.43, 6.233, 9.157], [3.481, 10.419, 5.972], [10.253, 1.352, 8.931], [1.857, 10.277, 9.77], [5.229, 6.472, 9.735], [2.72, 5.62, 6.45], [3.33, 1.35, 13.266], [8.779, 2.756, 10.548], [6.076, 1.695, 9.477], [5.903, 6.335, 12.234], [0.494, 1.761, 14.814], [7.583, 8.795, 6.171], [6.082, 9.27, 6.636], [6.666, 0.998, 10.874], [1.549, 0.21, 11.28], [8.978, 7.685, 9.676], [2.229, 6.995, 5.686], [8.142, 0.358, 10.448], [9.071, 9.065, 6.828], [2.196, 9.582, 5.401], [1.996, 1.449, 14.228], [1.453, 8.596, 7.726], [3.56, 4.339, 5.784], [7.527, 7.535, 10.379], [3.37, 10.364, 7.612], [10.052, 8.254, 10.726], [4.518, 7.212, 8.509], [3.714, 2.834, 6.47], [4.115, 10.474, 13.59], [8.237, 9.106, 15.448], [9.291, 7.489, 19.44], [8.447, 4.148, 11.223], [8.392, 1.575, 16.398], [9.451, 1.309, 10.352], [1.494, 4.146, 13.328], [3.457, 1.497, 5.541], [0.762, 10.073, 22.143], [4.266, 2.299, 22.351], [9.741, 1.046, 20.855], [9.504, 3.976, 20.526], [7.378, 10.303, 18.134], [7.765, 0.826, 23.732], [5.877, 0.936, 20.211], [7.761, 10.072, 22.144], [0.462, 3.108, 15.784], [2.64, 6.032, 20.018], [2.455, 3.549, 20.51], [6.013, 7.233, 24.162], [6.387, 7.598, 18.569], [4.264, 0.825, 23.73], [5.206, 5.03, 16.707], [7.647, 4.589, 19.834], [1.964, 7.293, 15.332], [2.513, 8.664, 22.627], [9.514, 3.417, 22.647], [9.512, 4.791, 24.116], [2.514, 1.976, 24.167], [4.159, 4.6, 19.987], [6.013, 8.663, 22.627], [2.342, 7.616, 18.848], [2.017, 4.23, 16.781], [9.192, 3.361, 17.248], [6.385, 1.44, 17.26], [0.838, 4.763, 20.06], [4.4, 10.066, 19.832], [7.762, 6.083, 23.742], [4.262, 6.084, 23.741], [8.576, 8.031, 18.075], [9.512, 7.232, 24.162], [6.012, 10.038, 24.094], [6.016, 8.758, 20.32], [2.511, 4.791, 24.116], [6.014, 3.415, 22.648], [0.726, 6.959, 12.809], [4.349, 2.557, 13.46], [2.527, 0.598, 19.282], [0.763, 6.082, 23.74], [5.733, 5.752, 19.009], [4.261, 4.823, 22.162], [0.764, 0.826, 23.73], [7.87, 2.518, 18.808], [3.698, 4.334, 18.055], [4.705, 0.421, 17.853], [0.762, 4.824, 22.161], [6.013, 4.791, 24.116], [7.764, 4.825, 22.161], [10.696, 6.661, 19.384], [0.763, 2.302, 22.352], [9.516, 10.036, 24.095], [2.512, 7.232, 24.16], [4.054, 8.512, 11.867], [4.263, 7.547, 22.345], [0.762, 7.546, 22.344], [9.513, 8.662, 22.627], [5.937, 3.67, 20.539], [1.047, 9.156, 18.207], [2.515, 3.415, 22.647], [9.514, 1.975, 24.169], [7.763, 7.546, 22.344], [7.765, 2.301, 22.353], [3.19, 6.728, 13.82], [2.385, 6.526, 17.159], [0.792, 10.319, 20.01], [6.016, 1.976, 24.169], [2.514, 10.038, 24.096], [2.434, 8.912, 20.515], [9.614, 8.818, 20.386], [4.258, 10.072, 22.142], [7.915, 0.747, 20.175], [8.577, 4.029, 15.372], [0.832, 5.556, 15.5], [2.627, 0.28, 16.972], [0.537, 3.965, 18.221], [6.192, 3.382, 16.957], [9.487, 8.959, 13.178], [8.001, 6.648, 19.969], [3.85, 4.511, 13.571], [0.457, 0.501, 15.867], [2.679, 2.23, 16.777], [9.303, 9.976, 17.008], [6.463, 6.799, 14.2], [4.221, 8.369, 18.585], [8.627, 6.692, 14.279], [2.824, 9.035, 15.958], [10.61, 8.189, 15.44], [6.033, 6.941, 16.628], [5.899, 4.792, 14.646], [2.916, 6.824, 11.604], [6.88, 1.932, 12.233], [10.248, 4.716, 13.887], [7.242, 2.668, 14.245], [8.37, 4.921, 18.003], [10.011, 0.643, 18.528], [3.563, 4.99, 11.594]]}, "run_times": ["melt and quench of 2 cells with the learned potential PET-MAD, 64 runs (170 atoms): 4,447 to 6,312 s each on 4 vCPUs (AMD EPYC).", "r²SCAN relaxation, 128 runs (170 atoms): 335 to 3,341 s each on 16 vCPUs (AMD EPYC, Intel Xeon).", "HSE06 single point, 4 runs (170 atoms): 583 to 734 s each on 16 vCPUs (AMD EPYC)."]}